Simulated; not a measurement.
{"formula": "Pd2ZrGa", "space_group": "Fm-3m", "property": "vacancy", "of": {"defect": "Zr vacancy", "charge": 0}, "method": {"name": "r²SCAN supercell, relaxed in a fixed cell", "program": "dft", "known_error": "In 25 pure metals the vacancy's energy was 0.3 eV from the measured one on average and up to 1.1 eV off; no alloy or metallic compound was checked, and of magnetic compounds only two oxides, whose O vacancies were 0.3 and 0.9 eV too high."}, "notes": ["It is in a supercell of 64 atoms that repeats every 11.1 Å.", "In the compound the chemical potential of Zr is at most its element's, and wherever it is lower, the vacancy costs less by as much."], "caution": "Some of these results are doubtful; see the notes after them.", "values": {"formation_energy_with_its_atom_put_in_its_element_eV": 1.46, "the_same_with_no_atom_moved_eV": 2.52, "element_as": "ω-Zr (space group P6/mmm, lower in r²SCAN than its usual form)", "change_of_net_moment_muB": 0.0}, "structure": {"cell": {"a": 6.411}, "sites": [["Pd", "8c", 0.25, 0.25, 0.25], ["Zr", "4a", 0, 0, 0], ["Ga", "4b", 0.5, 0.5, 0.5]], "relaxed_in": "r²SCAN", "starting_structure": "a calculated one from the Materials Cloud three-dimensional crystals database, as copied in the data set Massive Atomic Diversity"}, "ground_state": {"method": "r²SCAN", "program": "dft", "energy_above_hull_meV_per_atom": 52, "magnetic_order": "none"}, "notes_on_the_results": {"notes": ["Another defect let the crystal relax to a form that is 8 meV per atom lower, so the crystal may be unstable, though in a metal so small a gain may come from the sampling of k-points.", "Relaxing moves the nearest atoms: 8 Pd by 0.39 Å inwards; 6 Ga by 0.15 Å outwards. The distances that shorten by 0.4 Å or more, to under 3.6 Å, are 12 Pd–Pd from 3.21 to 2.75 Å.", "One Ga lies 7.2 Å away, about as far as the supercell reaches, yet its bond to one Zr, which is 4.5 Å from the defect, goes from 3.21 to 3.33 Å. So the distortion may be that of the defect and its copies together, and a lone one's may differ. A learned potential (PET-OMat) finds the crystal itself ready to distort, which may be its own error, so DFT started from the undistorted crystal. Other minima weren't looked for, and one may be lower.", "The remaining notes are on the crystal's structure and ground state.", "Another structure of this formula, one from Alexandria in space group P6_3/mmc, lies 37 meV per atom below the crystal."]}, "run_times": {"this_property": ["The learned potential PET-OMat, relaxations of a supercell with a vacancy (63 atoms, 1 defect position): 37 s on 16 vCPUs (AMD EPYC).", "r²SCAN relaxation in a fixed cell, 2 runs (3×3×3 k-mesh): 18 s (64 atoms, 4 steps) and 24 s (63 atoms, 7 steps) on 16 vCPUs (AMD EPYC).", "r²SCAN single point, 4 runs (63 atoms): from 14 s (3×3×3 k-mesh) to 44 s (6×6×6 k-mesh) on 16 vCPUs (AMD EPYC), summing to 1.8 min.", "r²SCAN single point, 2 runs (4 atoms): 5 s (432 k-points) and 7 s (3,456 k-points) on 4 vCPUs (AMD EPYC).", "Together these used 50 vCPU-minutes.", "Its runs, timed or not, include those on the perfect crystal, but not any shared ones behind its element's energy."]}}